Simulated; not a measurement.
{"formula": "ReGaSi", "space_group": "P4/nmm", "property": "refractive index and optical absorption", "method": {"name": "r²SCAN with spin–orbit coupling, by independent particles, with the shift that would give HSE06's gap without the coupling, and without excitons, local fields or phonons", "program": "dft", "known_error": "In our tests it missed 15 measured gaps of compounds of Tl, Pb or Bi by 0.4 eV on average, mostly too low, and eight refractive indices were 4% too high."}, "notes": ["Each transition is smeared by 0.1 eV, which limits how well an onset is placed.", "The remaining notes are on the crystal's structure and ground state.", "In an intermetallic compound, boride, carbide or silicide of a transition metal, the gap in r²SCAN can be too wide as well as too narrow."], "caution": "Some of these results are doubtful; see the notes after them.", "structure": {"origin_choice": 2, "cell": {"a": 3.189, "c": 8.026}, "sites": [["Re", "2c", 0.25, 0.25, 0.2299], ["Ga", "2c", 0.25, 0.25, 0.5858], ["Si", "2c", 0.25, 0.25, 0.9151]], "relaxed_in": "r²SCAN", "starting_structure": "a calculated one from the Materials Cloud three-dimensional crystals database, as copied in the data set Massive Atomic Diversity"}, "values": {"refractive_index_at_long_wavelengths": 4.3, "electronic_permittivity": 18.5, "refractive_index_at_589_nm": 4.91, "refractive_index_at_589_nm_by_polarisation": {"across c": 4.52, "along c": 5.61}, "birefringence_at_long_wavelengths": 0.288, "birefringence_at_589_nm": 1.091, "abbe_number": null, "onset_of_direct_absorption_at_1_per_μm_eV": 1.09, "onset_above_band_gap_eV": 0.44, "onset_of_direct_absorption_at_10_per_μm_eV": 2.07, "direct_absorption_at_589_nm_per_μm": 10, "efficiency_of_an_ideal_solar_cell_0.5_μm_thick_by_direct_absorption_percent": 15.3}, "ground_state": {"method": "r²SCAN", "program": "dft", "energy_above_hull_meV_per_atom": 0, "magnetic_order": "none"}, "notes_on_the_results": {"notes": ["Every transition is moved up by 0.35 eV, which without the coupling would make the least direct gap 1.29 eV, as in HSE06. The coupling narrows r²SCAN's least direct gap by 0.34 eV, to 0.60 eV, which the shift makes 0.95 eV. It narrows r²SCAN's band gap by 0.05 eV, and the same change turns the 0.71 eV in HSE06 into 0.65 eV.", "Some polarisation reaches 1 per μm at 1.01 eV, and at 1.38 eV all of them do, a spread of 0.37 eV. By axis, it is first reached at 1.01 eV across c and 1.38 eV along c.", "Up to 8 eV, the mean ε₂, smoothed, has peaks of 24 at 4.6 eV, 23 at 5.3 eV and 23 at 6.2 eV.", "Light of 589 nm lies above the direct gap, so the index there is the real part of a complex one, which we haven't tested and which can change fast with the wavelength. The mean index rises by 0.4873 from 656 to 486 nm, for an Abbe number of 8.0, which doesn't count, since the crystal absorbs at or near those wavelengths.", "Sunlight (AM1.5G) offers 61.1 mA/cm² above the band gap of 0.65 eV, of which a film 500 nm thick on a mirror, with no reflection at its front, absorbs 45.0 by direct transitions. With only the radiative loss of a perfect absorber with that gap, a film's efficiency would be 15.3%.", "Without the coupling, by the same functional and shift, absorption would reach 1 per μm at 1.32 eV, which is 0.61 eV above its band gap of 0.71 eV; the spread between polarisations would be 0.49 eV; at 589 nm the absorption would be 7.6 per μm and the index 4.97; a film's efficiency would be 13.2%.", "The onsets share the error of HSE06's gap. In our tests on 27 semiconductors to which it gave under 1 eV, HSE06 missed the measured gap by 0.2 eV on average."]}, "run_times": {"this_property": ["r²SCAN single point (6 atoms, 100 k-points): 4 s on 4 vCPUs (Intel Xeon).", "HSE06 single point with band energies (6 atoms, 216 k-points, bands at 5 k-points): 11 s on 16 vCPUs (AMD EPYC).", "r²SCAN+SOC single point with band energies (6 atoms, 196 k-points, with a search for the band edges over many further k-points): 6 s on 16 vCPUs (AMD EPYC).", "r²SCAN+SOC single point with independent-particle optics (6 atoms, 288 k-points, 36,000-point k-mesh for the optics, 58 empty bands): 10 min on 32 vCPUs (AMD EPYC).", "r²SCAN single point with independent-particle optics (6 atoms, 288 k-points, 36,000-point k-mesh for the optics, 29 empty bands): 96 s on 16 vCPUs (AMD EPYC).", "r²SCAN single point with independent-particle optics (6 atoms, 384 k-points, 29 empty bands): 2.0 min on 4 vCPUs (AMD EPYC).", "Together these used 6.0 vCPU-hours."]}}